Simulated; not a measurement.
{"material": "Pm-3m TmMg(110) on P6₃/mmc AuSn(0001)", "family": "joints between two conductors", "design": {"substrate": "AuSn", "film": "TmMg", "fit": 1}, "method": "One abrupt interface between two stoichiometric slabs in vacuum, at 0 K, with the film strained to the substrate. Indices are on the axes of each space group's standard setting. Each crystal was relaxed beforehand in r²SCAN+rVV10 in VASP. The learned potential PET-MAD ranked its faces and endings, and with D3 chose the arrangement, and but for magnetic metals and some other magnets set the film's thinning and inner displacements and each slab's far face, which DFT holds as they are. r²SCAN+rVV10 in our DFT code (PAW, 480 eV, dipole correction) relaxed up to 6 Å on each side of the interface, and the same atoms of each slab alone, for up to three pairs of endings. The values are those of the pair with the highest work of separation less the cost of its two cuts, which is the potential's less what the bare slabs gain in DFT. That pair's bare substrate is then looked up in a table, made once beforehand, of the slabs that this library's calculations relaxed for the same cut of that face. The lowest in the same cell and on the same k-mesh is taken, unless one on another mesh, or in a smaller cell that tiles this one, is clearly lower. Any with more paired anions is passed over. The table's slab is run as it stands, in this cell and on this k-mesh, and here it's 0.34 J/m² lower than the search's own. So the work of separation, the substrate's bare levels and the contact potential are that slab's. The bare film is the search's own, and may not be its lowest.", "check_against_measurements": {"summary": "The works were compared with published values for 30 pairs. The 6 pairs of solid elements, whose values rest on estimated surface energies, were 0.27 J/m² off (root mean square), but the 24 of a metal on a carbide, nitride or boride, mostly measured as liquid drops and then raised by 28% (the median by which the solid metals' calculated surface energies exceed their liquids' measured surface tensions), were 1.3 J/m² too high on average, and their differences hardly beat predicting none (1.15 against 1.26 J/m²). The work functions of 41 faces, nearly all of elements, were 0.31 eV off, and 0.11 eV too low on average. Works between other compounds, and the distance, are unchecked. About a fifth of the library was added after this comparison: most of its magnets, ordered alloys and semimetals, every crystal of over 24 atoms, and those with Pr, Nd or a noble gas.", "properties": {"work of separation": {"bar": "missed, with an error in a change of 1.18 J/m², against a bar of 0.45 and 1.44 for predicting no change", "least_change_taken_as_resolved": "1.45 J/m²"}, "contact potential": {"bar": "missed, with an error in a change of 0.41 eV, against a bar of 0.30 and 0.82 for predicting no change", "least_change_taken_as_resolved": "0.45 eV"}}}, "known_limit": "Where our DFT code holds a lanthanide's 4f shell in the core, it uses pslibrary's PAW files with an added f projector. That projector was set by agreement with VASP, so a repeat in VASP isn't wholly independent.", "warnings": ["The 4f electrons of Tm are held in the core, as for a trivalent atom, by pslibrary's PAW files with an added f projector that was set by agreement with VASP.", "Nothing tests how far the two crystals would react in time, or whether this interface could be grown. Other faces, endings or oxygen contents can give very different values."], "caution": "Some of these results are doubtful; see the notes after them.", "substrate": {"formula": "AuSn", "space_group": "P6_3/mmc", "lattice_lengths_A": [4.334, 4.334, 5.586], "face": "(0001)", "cells_in_the_ending": 1, "outer_planes_before_relaxing": "Au, Sn at 1.4 Å, Au at 2.8 Å", "on_the_relaxed_bare_face": "each element's outermost atom lies at a depth of 0.0 Å for Au and 0.1 Å for Sn", "bare_work_function_eV": null}, "film": {"formula": "TmMg", "space_group": "Pm-3m", "lattice_lengths_A": [3.736, 3.736, 3.736], "face": "(110)", "cells_in_the_ending": 1, "outer_planes_before_relaxing": "TmMg, TmMg at 2.6 Å", "on_the_relaxed_bare_face": "each element's outermost atom lies at a depth of 0.0 Å for Mg and 0.3 Å for Tm", "note": "The lattice lengths are the unstrained crystal's, and the bare levels the strained film's.", "bare_work_function_eV": 3.8}, "fit": "4 cells of TmMg(110) on 5 of AuSn(0001), with [001] along [1-100], in 81.3 Å² and 90 atoms; the film is strained by +2.5% and +0.5% in the plane and −0.2% along its normal", "values": {"work_of_separation_J_per_m2": 2.69, "shortest_distance_across_A": 2.63, "contact_potential_eV": null}, "standard_errors": {}, "definitions": {"work_of_separation_J_per_m2": "The energy to part the interface into two relaxed slabs, with the film still strained.", "shortest_distance_across_A": "The shortest distance between an atom of the substrate and one of the film.", "contact_potential_eV": "The film's work function less the substrate's, on the bare faces that join."}, "search": ["the learned potential PET-MAD, with D3's dispersion, relaxed 32 placings of 2 pairs of endings, and has a work of separation of 2.97 J/m² for this one, against its own bare slabs", "AuSn ends, before relaxing and in one cell of its face, in Au, Sn at 1.4 Å, Au at 2.8 Å", "TmMg ends, before relaxing and in one cell of its face, in TmMg, TmMg at 2.6 Å", "the potential has no spin, and was given Y in place of Tm"], "other_endings": ["with AuSn ending in Sn, Au at 1.4 Å, Sn at 2.8 Å, the search's own cells rank 0.99 J/m² behind in the same DFT, and that pair was taken no further"], "bonding": "shortest distance across 2.63 Å (Mg–Au, the film's atom first); contacts within 1.17 times their covalent radii and 0.7 Å of both atoms' shortest: Mg–Au 12.3 per nm² at 2.63–2.88 Å, Tm–Au 13.5 per nm² at 2.74–3.02 Å, Tm–Sn 4.9 per nm² at 2.97–3.40 Å", "structure": {"cell_A": [[0.0, 7.507, 0.0], [-10.836, -3.754, 0.0], [0.0, 0.0, 38.4]], "symbols": "Sn Au Sn Au Sn Au Sn Au Sn Au Sn Au Sn Au Sn Au Sn Au Sn Au Sn Au Sn Au Sn Au Sn Au Sn Au Sn Au Sn Au Sn Au Sn Au Sn Au Sn Au Sn Au Sn Au Sn Au Sn Au Tm Mg Tm Mg Tm Mg Tm Mg Tm Mg Tm Mg Tm Mg Tm Mg Tm Mg Tm Mg Tm Mg Tm Mg Tm Mg Tm Mg Tm Mg Tm Mg Tm Mg Tm Mg Tm Mg Tm Mg", "substrate_atoms": 50, "positions_from_the_learned_potential_A": [[-6.51, 1.25, 6.71], [-8.67, 0.0, 7.9], [-8.67, 2.5, 9.35], [-8.67, -0.0, 10.78], [-6.5, 1.25, 12.19], [-8.67, 0.0, 13.58], [-8.69, 2.46, 14.97], [-8.79, -0.05, 16.46], [-6.58, 1.33, 17.5], [-8.23, 0.55, 19.51], [-2.17, 1.25, 6.71], [-4.34, 0.0, 7.9], [-4.34, 2.5, 9.35], [-4.34, -0.0, 10.78], [-2.17, 1.25, 12.19], [-4.33, 0.0, 13.58], [-4.33, 2.54, 14.91], [-4.33, 0.07, 16.44], [-2.09, 1.33, 17.5], [-4.33, 2.29, 19.02], [-4.34, 5.0, 6.71], [-6.51, 3.75, 7.9], [-6.5, -1.25, 9.35], [-6.5, 3.75, 10.78], [-4.33, 5.0, 12.19], [-6.5, 3.75, 13.58], [-6.52, -1.22, 14.98], [-6.68, 3.81, 16.36], [-4.34, 4.89, 17.38], [-6.57, 4.11, 19.26], [-8.68, -2.5, 6.71], [-0.01, 0.0, 7.9], [-0.0, 2.5, 9.35], [-0.0, -0.0, 10.78], [-8.67, -2.5, 12.19], [0.0, 0.0, 13.58], [-10.81, -1.29, 14.97], [-10.71, 3.71, 16.46], [-8.85, -2.31, 18.02], [-0.45, 0.55, 19.52], [-0.01, 5.0, 6.71], [-2.17, 3.75, 7.9], [-2.17, 6.26, 9.35], [-2.17, 3.75, 10.78], [0.0, 5.0, 12.19], [-2.17, 3.75, 13.58], [-2.14, 6.29, 14.98], [-2.0, 3.81, 16.36], [-10.66, 1.45, 18.01], [-2.11, 4.13, 19.26], [-9.75, 0.19, 31.51], [-7.04, -1.69, 31.69], [-7.04, 0.19, 28.99], [-9.75, -1.69, 28.9], [-9.76, 0.19, 26.26], [-7.05, -1.69, 26.26], [-7.17, 0.25, 23.6], [-9.63, -1.79, 23.53], [-10.51, -0.57, 20.71], [-7.18, -1.49, 20.98], [-4.34, 0.19, 31.51], [-1.63, 5.82, 31.69], [-1.63, 0.19, 28.99], [-4.33, 5.82, 28.9], [-4.34, 0.19, 26.26], [-1.63, 5.82, 26.26], [-1.51, 0.25, 23.61], [-4.33, -1.25, 23.38], [-4.31, -0.48, 19.5], [-1.49, 6.01, 21.0], [-9.75, 3.94, 31.51], [-7.04, 2.07, 31.69], [-7.04, 3.94, 28.99], [-9.75, 2.07, 28.9], [-9.76, 3.94, 26.26], [-7.05, 2.06, 26.26], [-6.95, 3.93, 23.61], [-9.88, 1.97, 23.54], [-9.0, 3.17, 20.72], [-6.23, 1.7, 20.91], [-4.34, 3.94, 31.51], [-1.63, 2.07, 31.69], [-1.63, 3.94, 28.99], [-4.33, 2.07, 28.9], [-4.34, 3.94, 26.26], [-1.63, 2.06, 26.26], [-1.73, 3.93, 23.62], [-4.34, 1.91, 23.5], [-4.34, 4.18, 21.18], [-2.45, 1.72, 20.92]], "relaxed_positions_A": [[-6.51, 1.25, 6.71], [-8.67, 0.0, 7.9], [-8.67, 2.5, 9.35], [-8.67, -0.0, 10.78], [-6.5, 1.25, 12.19], [-8.67, 0.0, 13.58], [-8.7, 2.45, 14.97], [-8.82, 0.0, 16.47], [-6.55, 1.35, 17.49], [-8.32, 0.58, 19.41], [-2.17, 1.25, 6.71], [-4.34, 0.0, 7.9], [-4.34, 2.5, 9.35], [-4.34, -0.0, 10.78], [-2.17, 1.25, 12.19], [-4.33, 0.0, 13.58], [-4.34, 2.52, 14.93], [-4.35, -0.01, 16.49], [-2.14, 1.36, 17.47], [-4.34, 2.23, 19.05], [-4.34, 5.0, 6.71], [-6.51, 3.75, 7.9], [-6.5, -1.25, 9.35], [-6.5, 3.75, 10.78], [-4.33, 5.0, 12.19], [-6.5, 3.75, 13.58], [-6.54, -1.23, 14.97], [-6.73, 3.86, 16.39], [-4.39, 4.84, 17.49], [-6.64, 4.02, 19.29], [-8.68, -2.5, 6.71], [-0.01, 0.0, 7.9], [-0.0, 2.5, 9.35], [-0.0, -0.0, 10.78], [-8.67, -2.5, 12.19], [0.0, 0.0, 13.58], [-10.83, -1.28, 14.98], [-10.7, 3.77, 16.45], [-8.84, -2.26, 18.04], [-0.44, 0.52, 19.42], [-0.01, 5.0, 6.71], [-2.17, 3.75, 7.9], [-2.17, 6.26, 9.35], [-2.17, 3.75, 10.78], [0.0, 5.0, 12.19], [-2.17, 3.75, 13.58], [-2.15, 6.3, 14.97], [-2.01, 3.88, 16.39], [-10.73, 1.51, 18.02], [-2.09, 4.05, 19.28], [-9.75, 0.16, 31.39], [-7.04, -1.72, 31.56], [-7.04, 0.16, 28.87], [-9.74, -1.72, 28.77], [-9.75, 0.16, 26.13], [-7.04, -1.72, 26.13], [-7.16, 0.2, 23.57], [-9.65, -1.8, 23.46], [-10.48, -0.64, 20.62], [-7.16, -1.46, 20.88], [-4.33, 0.16, 31.39], [-1.62, 5.79, 31.56], [-1.62, 0.16, 28.87], [-4.33, 5.79, 28.77], [-4.33, 0.16, 26.13], [-1.62, 5.79, 26.13], [-1.49, 0.21, 23.56], [-4.32, -1.3, 23.33], [-4.18, -0.46, 19.47], [-1.44, 5.98, 20.95], [-9.75, 3.91, 31.39], [-7.04, 2.04, 31.56], [-7.04, 3.91, 28.87], [-9.74, 2.04, 28.77], [-9.75, 3.91, 26.13], [-7.04, 2.04, 26.13], [-6.97, 3.92, 23.48], [-9.86, 1.94, 23.47], [-9.04, 3.16, 20.65], [-6.29, 1.65, 20.87], [-4.33, 3.91, 31.39], [-1.62, 2.04, 31.56], [-1.62, 3.91, 28.87], [-4.33, 2.04, 28.77], [-4.33, 3.91, 26.13], [-1.62, 2.04, 26.13], [-1.7, 3.91, 23.5], [-4.33, 1.88, 23.43], [-4.36, 4.16, 21.08], [-2.38, 1.7, 20.92]], "largest_force_eV_per_A": 0.059}, "notes_on_the_results": {"warnings": ["The joined cell has rearranged, moving an atom of Au in AuSn by 2.2 Å and an atom of Tm in TmMg by 1.5 Å, and another search could end elsewhere.", "Alone, the slab of AuSn has rearranged, moving an atom of Au by 2.9 Å. Its bare levels are that slab's, and the work is measured against it.", "The method joins the film to the table's slab again only where under 0.5 J/m² of work is left, so this joined cell is the search's own, and may not be the lowest. A lower one would have a higher work, and could have another line-up and dipole.", "The comparison with measurements had each search's own bare slabs and joined cell, so it doesn't test a work that is found this way."], "why_null": "Values of bare_work_function_eV and contact_potential_eV that aren't known to be sound are left out."}, "run_times": ["structure search with the learned potential PET-MAD and D3 (90 atoms): 173 s on 16 vCPUs (AMD EPYC).", "r²SCAN+rVV10 relaxation of a slab in our DFT code, 5 runs (40 to 90 atoms): 69 to 312 s each on 16 vCPUs (AMD EPYC, Intel Xeon).", "r²SCAN+rVV10 single point of a slab in our DFT code, 5 runs (40 to 90 atoms): 93 to 356 s each on 16 vCPUs (AMD EPYC, Intel Xeon).", "r²SCAN+rVV10 single point of the table's slab in our DFT code (50 atoms): 140 s on 16 vCPUs (AMD EPYC)."]}